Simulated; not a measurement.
{"formula": "LiPN2", "space_group": "I-42d", "property": "lattice thermal conductivity", "of": {"temperature_K": 300}, "method": {"name": "the phonons' Boltzmann equation with three-phonon, four-phonon and isotope scattering, and wave-like tunnelling between branches, on forces from r²SCAN", "program": "The DFT code, phono3py 4.13 and FourPhonon 1.3, with our own scripts for the force constants", "known_error": "In our test of r²SCAN near 300 K on 44 crystals that are bonded in three dimensions, it lay typically 13% above single crystals' measured values and 50% above polycrystals', and one in ten was off by a factor of 2."}, "notes": ["The crystal is taken as perfectly ordered, and any mixing of its elements on one kind of site, as in a solid solution, would usually lower the conductivity, and greatly if their masses differ widely.", "The conductivity is a mean over directions, for the perfect lattice as it is at 0 K, whether or not that survives to this temperature.", "The force constants were fitted to the forces in 140 randomly displaced supercells, with Born charges found by perturbation theory with r²SCAN.", "The strongest bonds set the cubic forces' share, which says little of a loosely held atom.", "The carriers' medians are weighted by the heat that each mode carries, and that of the free path needn't be the product of the other two. These medians follow whichever modes still carry the heat, so more scattering can raise them.", "Branches are counted from the lowest at each wavevector.", "The phonons' mesh has 1,134 wavevectors, and a listed mode's share of the heat is that of all its equivalent wavevectors together. The modes nearest Γ also stand for the longer waves that the mesh misses, so their shares, and those of the lowest frequencies, depend on the mesh.", "Tunnelling between branches is in the conductivity, and is left out of the shares of the heat and of the medians.", "The grains' walls are taken to scatter every phonon. The values by axis within one grain have the bulk crystal's tunnelling.", "Wavevectors q are in the reciprocal axes of the conventional cell.", "The remaining notes are on the crystal's structure and ground state.", "The gap in r²SCAN is typically 20 to 30% too narrow, by our tests."], "values": {"conductivity_W_per_m_K": 44, "conductivity_by_axis_W_per_m_K": {"a": 42, "b": 42, "c": 47}, "isotopically_pure_conductivity_W_per_m_K": 46, "conductivity_in_100_nm_grains_W_per_m_K": 23, "conductivity_by_axis_within_one_100_nm_grain_W_per_m_K": {"a": 23, "b": 23, "c": 24}, "frequency_below_which_heat_is_carried_in_100_nm_grains_cm-1": {"50%": 188, "90%": 372}, "percent_of_heat_by_the_lowest_three_branches_in_100_nm_grains": 82, "lattice_thermal_diffusivity_mm2_per_s": 17, "isochoric_heat_capacity_MJ_per_m3_K": 2.55, "heat_carriers": {"median_free_path_nm": 66, "median_speed_km_per_s": 5.9, "median_lifetime_ps": 11, "percent_of_heat_capacity_that_carries_half_the_heat": 2.0}, "frequency_below_which_heat_is_carried_cm-1": {"50%": 147, "90%": 300}, "percent_of_heat_by_frequency_cm-1": {"0 to 50": 7, "50 to 100": 22, "100 to 150": 21, "150 to 200": 20, "200 to 250": 15, "250 to 300": 5, "300 to 350": 3, "350 to 400": 3, "over 400": 4}, "percent_of_heat_by_branch": {"1": 34, "2": 33, "3": 22, "4": 1, "5": 1, "6": 1, "7 to 24": 6}, "modes_that_carry_the_most_heat": [{"branch": 1, "at": "q = (1/9, 0, 0)", "equivalent_wavevectors": 4, "frequency_cm-1": 39, "speed_km_per_s": 5.0, "lifetime_ps": 140, "percent_of_heat": 3.3}, {"branch": 2, "at": "q = (1/9, 1/9, 1/7)", "equivalent_wavevectors": 8, "frequency_cm-1": 90, "speed_km_per_s": 6.7, "lifetime_ps": 50, "percent_of_heat": 2.9}, {"branch": 1, "at": "q = (1/9, 1/9, 0)", "equivalent_wavevectors": 4, "frequency_cm-1": 76, "speed_km_per_s": 6.4, "lifetime_ps": 89, "percent_of_heat": 2.7}, {"branch": 2, "at": "q = (1/9, 0, 0)", "equivalent_wavevectors": 4, "frequency_cm-1": 61, "speed_km_per_s": 7.4, "lifetime_ps": 54, "percent_of_heat": 2.6}, {"branch": 3, "at": "q = (0, 0, 1/7)", "equivalent_wavevectors": 2, "frequency_cm-1": 57, "speed_km_per_s": 8.7, "lifetime_ps": 100, "percent_of_heat": 2.6}, {"branch": 3, "at": "q = (1/9, 0, 1/7)", "equivalent_wavevectors": 8, "frequency_cm-1": 113, "speed_km_per_s": 10, "lifetime_ps": 16, "percent_of_heat": 2.5}, {"branch": 1, "at": "q = (1/9, 0, 1/7)", "equivalent_wavevectors": 8, "frequency_cm-1": 50, "speed_km_per_s": 5.2, "lifetime_ps": 50, "percent_of_heat": 1.9}, {"branch": 3, "at": "q = (1/9, 0, 0)", "equivalent_wavevectors": 4, "frequency_cm-1": 80, "speed_km_per_s": 9.5, "lifetime_ps": 23, "percent_of_heat": 1.9}], "heat_capacity_weighted_anharmonic_linewidth_percent_of_frequency": 0.51, "cubic_forces_at_classical_thermal_displacements_percent_of_harmonic": 12, "four_phonon_percent_of_heat_carrying_phonons_scattering": 4, "tunnelling_percent_of_conductivity": 1}, "structure": {"cell": {"a": 4.527, "c": 7.252}, "sites": [["Li", "4a", 0, 0, 0], ["P", "4b", 0, 0, 0.5], ["N", "8d", 0.3314, 0.25, 0.125]], "relaxed_in": "r²SCAN", "starting_structure": "a measured one from the Crystallography Open Database"}, "ground_state": {"method": "r²SCAN", "program": "dft", "energy_above_hull_meV_per_atom": 0, "magnetic_order": "none"}, "notes_on_the_results": {"notes": ["The conductivity would be 4% higher without four-phonon scattering, and unchanged in the relaxation-time approximation.", "Our own correction for the longest sound waves, which phono3py's mesh samples poorly, gives 11% of the conductivity.", "By the fitted force constants, the lowest optical mode at Γ is 318 cm⁻¹, moving the atoms mostly along c, with 89% of its kinetic energy on Li; and the lowest mode of the waves that double the cell, at q = (1/2, 0, 1/2), is 146 cm⁻¹, with 46% of its kinetic energy on P and 45% on N.", "A separate calculation of its harmonic spectrum, by frozen waves, found no imaginary mode at its own wavevectors."]}, "run_times": {"this_property": ["Drawing of randomly displaced supercells: 2 s on 4 vCPUs (AMD EPYC).", "r²SCAN single point, 144 runs: from 5 s (32 atoms, 2×2×2 k-mesh) to 15 s (40 atoms, 16 k-points) on 4 vCPUs (AMD EPYC), summing to 23 min.", "r²SCAN DFPT permittivity and Born charges with their ground state (8 atoms, 5×5×5 k-mesh, further k-points of its own for the field's response): 6 s on 4 vCPUs (AMD EPYC).", "phono3py and FourPhonon, phonon Boltzmann transport with three-phonon scattering and randomly sampled four-phonon processes, after a fit of force constants to given forces (8 atoms, 1,134 three-phonon q-points): 2.5 min on 16 vCPUs (Intel Xeon).", "Together these used 2.2 vCPU-hours."]}}